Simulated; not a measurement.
{"material": "amorphous Be₂Y₂O₅ on 4H-SiC", "family": "amorphous insulators on GaN and silicon carbide", "design": {"channel": "4H-SiC", "host": "Y", "guest": "Be", "share": 0.5, "nitrogen": 0}, "what": "one cell of amorphous Be₂Y₂O₅", "formula": "Be26Y26O65", "method": "Quenched from the melt with the learned potential PET-MAD, which also gave the vibrations, and relaxed with its cell in r²SCAN (our DFT code). The gap with vibrations is from one snapshot, so its difference from the gap at rest is noisy. A gap is at Γ. It passes over one filled level for every 20 anions, and up to as many empty ones that are spread over fewer than ten atoms. The optical permittivity is from r²SCAN in VASP.", "check_against_measurements": {"summary": "Barriers for holes were compared with 18 photoemission values from three groups, mostly of simple oxides on GaN. A change of insulator within one group's values was 0.63 eV off, against 1.03 eV for predicting no change, but among the metal oxides alone it was hardly better than predicting no change. Barriers for electrons failed the same check (1.6 eV off, no better than no change), and oxynitrides, the interface's own dipole and the other properties are unchecked.", "properties": {"barrier for holes": {"bar": "missed, with an error in a change of 0.63 eV, where 0.5 was allowed and predicting no change gives 1.03", "least_change_taken_as_resolved": "0.65 eV"}}, "failed": {"barrier for electrons": "an error in a change of 1.63 eV, against a bar of 0.50 and 1.60 for predicting no change"}}, "known_limit": "Against 12 measured cases on GaN and SiC, ten of this method's conduction edges were within about 0.8 eV, as often high as low. MgO's was about 3 eV too low, and that of an oxide of Al and Ti 1.5 eV too high. So a change in the barrier for electrons between insulators was no better than predicting none.", "caveats": ["By our own rule, a cell is partly crystallised if its cations' strongest Bragg peak is over half a perfect crystal's. Glassy ones have 0.15 to 0.4 of it, and some lie between.", "The hybrid's gaps of these glasses can miss those of real films by about 2 eV either way. Silica's is 9.9 eV against a measured 8.9 (Afanas'ev and Stesmans, 2000), and MgO's barriers on GaN are 2.3 eV for holes and 0.1 for electrons, against a measured 1.2 and 2.8 (Supardan and colleagues, 2019)."], "quench_ps": 14.1, "partly_crystallised": false, "density_g_cm3": 4.443, "optical_permittivity_zz": 3.495, "gap_ev": {"r2scan": 4.896, "hse06": 5.924, "dielectric_dependent_pbe0": 7.0, "dielectric_dependent_pbe0_with_vibrations": 6.637}, "cations": {"Be": {"anions_around": 3.731, "median_bond_angstrom": 1.626}, "Y": {"anions_around": 7.0, "median_bond_angstrom": 2.326}}, "largest_force_left_ev_angstrom": 0.023, "structure_from_learned_potential": {"lattice_angstrom": [[11.042, 0.0, 0.0], [0.0, 11.042, 0.0], [0.0, 0.0, 11.042]], "sites_fractional": [["O", 0.7546, 0.3587, 0.7707], ["O", 0.089, 0.7744, 0.4675], ["O", 0.8498, 0.835, 0.4847], ["Y", 0.6553, 0.8766, 0.4346], ["Be", 0.3976, 0.0786, 0.4234], ["O", 0.5056, 0.5681, 0.677], ["O", 0.6331, 0.1344, 0.8388], ["Be", 0.5122, 0.7408, 0.9708], ["Y", 0.7976, 0.0588, 0.7431], ["Be", 0.0234, 0.7548, 0.3381], ["O", 0.5114, 0.7671, 0.2775], ["Be", 0.4499, 0.7051, 0.1586], ["Be", 0.8078, 0.8349, 0.6235], ["O", 0.7921, 0.1954, 0.5849], ["Be", 0.4799, 0.5646, 0.8169], ["O", 0.2759, 0.7541, 0.6185], ["Be", 0.1493, 0.6587, 0.7816], ["Y", 0.1255, 0.433, 0.9343], ["Be", 0.2931, 0.2408, 0.8875], ["Be", 0.8202, 0.6927, 0.4869], ["O", 0.9051, 0.8777, 0.7194], ["O", 0.1207, 0.375, 0.1243], ["O", 0.7, 0.9121, 0.2354], ["O", 0.7271, 0.6497, 0.3771], ["Be", 0.4259, 0.7742, 0.3878], ["Y", 0.0908, 0.8852, 0.6469], ["O", 0.0538, 0.6252, 0.0004], ["O", 0.8453, 0.1014, 0.1513], ["O", 0.085, 0.1318, 0.2561], ["O", 0.6258, 0.3477, 0.0951], ["O", 0.2252, 0.5457, 0.8062], ["Be", 0.6875, 0.9197, 0.9647], ["O", 0.9486, 0.1798, 0.8022], ["Y", 0.8697, 0.4914, 0.3426], ["Y", 0.2551, 0.1607, 0.6471], ["O", 0.4118, 0.8901, 0.7305], ["Y", 0.4949, 0.9767, 0.1997], ["Y", 0.3065, 0.5231, 0.6243], ["O", 0.4141, 0.4506, 0.4681], ["O", 0.2921, 0.7812, 0.3684], ["O", 0.0422, 0.6646, 0.6917], ["O", 0.143, 0.0359, 0.7535], ["O", 0.7786, 0.4299, 0.5341], ["O", 0.7426, 0.6896, 0.613], ["Y", 0.7061, 0.1696, 0.0319], ["Be", 0.4337, 0.3505, 0.3609], ["Y", 0.9137, 0.7622, 0.8879], ["O", 0.1631, 0.8926, 0.1153], ["O", 0.5768, 0.3677, 0.3354], ["O", 0.427, 0.6887, 0.8577], ["O", 0.3349, 0.0666, 0.2899], ["Y", 0.5355, 0.3016, 0.7821], ["Y", 0.2321, 0.7318, 0.0321], ["Be", 0.9595, 0.641, 0.1199], ["Y", 0.4572, 0.0047, 0.8912], ["O", 0.6887, 0.9197, 0.6382], ["Y", 0.6435, 0.1874, 0.4349], ["O", 0.8573, 0.315, 0.9876], ["Y", 0.1807, 0.4936, 0.2886], ["O", 0.0268, 0.3729, 0.3496], ["O", 0.9828, 0.8833, 0.2977], ["Be", 0.6595, 0.3078, 0.2328], ["Be", 0.2, 0.0029, 0.0357], ["O", 0.6168, 0.8176, 0.9025], ["Be", 0.7389, 0.3225, 0.6256], ["O", 0.3438, 0.3603, 0.251], ["O", 0.7972, 0.3109, 0.2876], ["O", 0.5659, 0.6374, 0.0761], ["O", 0.3289, 0.0585, 0.0387], ["O", 0.1805, 0.5768, 0.4816], ["O", 0.9315, 0.6038, 0.4966], ["O", 0.0886, 0.0767, 0.9935], ["Y", 0.4485, 0.448, 0.0894], ["O", 0.485, 0.7931, 0.5162], ["Be", 0.0575, 0.6452, 0.5368], ["Be", 0.0467, 0.2789, 0.737], ["Be", 0.915, 0.947, 0.4153], ["Y", 0.9632, 0.9559, 0.1107], ["O", 0.1937, 0.7833, 0.8372], ["O", 0.8064, 0.0512, 0.3881], ["Be", 0.8815, 0.3073, 0.8432], ["Y", 0.8731, 0.5307, 0.6839], ["O", 0.8183, 0.9556, 0.9379], ["Be", 0.4408, 0.3259, 0.5512], ["O", 0.3623, 0.339, 0.6681], ["Be", 0.2237, 0.7222, 0.4756], ["O", 0.5308, 0.0217, 0.4103], ["O", 0.323, 0.3283, 0.9905], ["O", 0.163, 0.2523, 0.8343], ["Be", 0.753, 0.0501, 0.2524], ["Y", 0.5785, 0.7642, 0.7098], ["O", 0.3343, 0.606, 0.1538], ["Be", 0.0805, 0.1189, 0.8549], ["O", 0.5966, 0.0039, 0.0321], ["O", 0.5324, 0.4654, 0.897], ["Y", 0.9584, 0.2686, 0.1711], ["O", 0.3068, 0.9954, 0.5241], ["O", 0.9861, 0.4016, 0.791], ["Y", 0.1737, 0.9597, 0.3488], ["O", 0.4228, 0.8157, 0.0608], ["Y", 0.7355, 0.4785, 0.9783], ["O", 0.5859, 0.3201, 0.5914], ["Y", 0.7148, 0.7192, 0.1873], ["O", 0.8022, 0.6156, 0.8518], ["Be", 0.3231, 0.78, 0.7668], ["O", 0.0279, 0.0143, 0.4922], ["Y", 0.9633, 0.2017, 0.4634], ["Be", 0.3724, 0.8732, 0.5857], ["O", 0.887, 0.7682, 0.0858], ["O", 0.6325, 0.1502, 0.2296], ["O", 0.0305, 0.639, 0.2548], ["Y", 0.6026, 0.517, 0.4967], ["O", 0.836, 0.5501, 0.1426], ["O", 0.0874, 0.2599, 0.6029], ["O", 0.4143, 0.2206, 0.4594], ["O", 0.3843, 0.1654, 0.8134], ["Y", 0.2524, 0.2083, 0.1627]]}, "structure_after_r2scan": {"lattice_angstrom": [[10.961, 0.026, -0.142], [0.026, 11.06, 0.09], [-0.142, 0.09, 11.058]], "sites_fractional": [["O", 0.7537, 0.358, 0.768], ["O", 0.0886, 0.7751, 0.4704], ["O", 0.8517, 0.8344, 0.4863], ["Y", 0.6555, 0.8757, 0.4339], ["Be", 0.3975, 0.0793, 0.4218], ["O", 0.5081, 0.5625, 0.6765], ["O", 0.6336, 0.1331, 0.8355], ["Be", 0.5147, 0.7394, 0.9684], ["Y", 0.7977, 0.0587, 0.7439], ["Be", 0.0244, 0.7559, 0.3389], ["O", 0.5078, 0.7685, 0.2751], ["Be", 0.4503, 0.7049, 0.1551], ["Be", 0.8096, 0.8356, 0.6236], ["O", 0.7909, 0.1952, 0.5845], ["Be", 0.4823, 0.5623, 0.8156], ["O", 0.2798, 0.7522, 0.6184], ["Be", 0.1543, 0.657, 0.7809], ["Y", 0.1279, 0.4322, 0.9354], ["Be", 0.2944, 0.24, 0.8902], ["Be", 0.8204, 0.6926, 0.4861], ["O", 0.907, 0.8757, 0.7225], ["O", 0.1184, 0.3765, 0.1251], ["O", 0.6995, 0.9125, 0.2354], ["O", 0.7265, 0.6509, 0.3757], ["Be", 0.4243, 0.7739, 0.3855], ["Y", 0.0919, 0.8828, 0.6511], ["O", 0.0516, 0.6255, 0.0006], ["O", 0.844, 0.1031, 0.1543], ["O", 0.0831, 0.1344, 0.2618], ["O", 0.6287, 0.3473, 0.0953], ["O", 0.2305, 0.5433, 0.8079], ["Be", 0.6894, 0.9225, 0.9651], ["O", 0.9481, 0.1817, 0.8044], ["Y", 0.8679, 0.4904, 0.3453], ["Y", 0.2507, 0.1581, 0.6512], ["O", 0.4154, 0.8896, 0.7284], ["Y", 0.4914, 0.9782, 0.1967], ["Y", 0.3066, 0.5196, 0.624], ["O", 0.4107, 0.4505, 0.4637], ["O", 0.2889, 0.7829, 0.3683], ["O", 0.0453, 0.6625, 0.6908], ["O", 0.1423, 0.0332, 0.7628], ["O", 0.7776, 0.4305, 0.5337], ["O", 0.7422, 0.6894, 0.61], ["Y", 0.705, 0.1701, 0.0299], ["Be", 0.4331, 0.3501, 0.3577], ["Y", 0.9108, 0.7602, 0.891], ["O", 0.16, 0.8934, 0.1084], ["O", 0.576, 0.3707, 0.3302], ["O", 0.4348, 0.688, 0.8515], ["O", 0.3323, 0.0655, 0.2891], ["Y", 0.5358, 0.3021, 0.7784], ["Y", 0.2289, 0.7326, 0.0329], ["Be", 0.9592, 0.6414, 0.1226], ["Y", 0.4546, 0.0009, 0.891], ["O", 0.6901, 0.9189, 0.6376], ["Y", 0.6417, 0.1869, 0.4338], ["O", 0.8562, 0.3159, 0.987], ["Y", 0.1821, 0.492, 0.2914], ["O", 0.0283, 0.3746, 0.3497], ["O", 0.982, 0.8853, 0.2987], ["Be", 0.6601, 0.306, 0.2328], ["Be", 0.2, 0.0061, 0.0354], ["O", 0.6224, 0.8172, 0.9053], ["Be", 0.7377, 0.3221, 0.624], ["O", 0.3418, 0.3601, 0.2479], ["O", 0.7982, 0.3066, 0.2953], ["O", 0.5659, 0.6364, 0.0763], ["O", 0.331, 0.0576, 0.0402], ["O", 0.1801, 0.5776, 0.482], ["O", 0.9317, 0.6027, 0.4969], ["O", 0.0906, 0.0904, 0.0018], ["Y", 0.4496, 0.4467, 0.092], ["O", 0.4859, 0.7919, 0.5145], ["Be", 0.0582, 0.6455, 0.5385], ["Be", 0.0447, 0.2801, 0.7384], ["Be", 0.9153, 0.9469, 0.417], ["Y", 0.9617, 0.959, 0.1105], ["O", 0.2002, 0.7804, 0.835], ["O", 0.8047, 0.0498, 0.3901], ["Be", 0.8798, 0.3086, 0.8431], ["Y", 0.872, 0.5315, 0.6836], ["O", 0.8204, 0.9604, 0.9391], ["Be", 0.439, 0.324, 0.5462], ["O", 0.3605, 0.3334, 0.661], ["Be", 0.2238, 0.7226, 0.4765], ["O", 0.5302, 0.0212, 0.4088], ["O", 0.3214, 0.3274, 0.9931], ["O", 0.1639, 0.2527, 0.8333], ["Be", 0.7512, 0.0505, 0.2535], ["Y", 0.5824, 0.7626, 0.7102], ["O", 0.3358, 0.6061, 0.152], ["Be", 0.0807, 0.1225, 0.8593], ["O", 0.597, 0.0039, 0.0314], ["O", 0.532, 0.4619, 0.8982], ["Y", 0.9568, 0.2717, 0.1729], ["O", 0.3081, 0.9976, 0.5251], ["O", 0.9858, 0.4022, 0.7925], ["Y", 0.172, 0.9633, 0.3543], ["O", 0.4223, 0.8146, 0.0528], ["Y", 0.7347, 0.4798, 0.9794], ["O", 0.5852, 0.3196, 0.5882], ["Y", 0.7148, 0.7215, 0.1864], ["O", 0.799, 0.6151, 0.8496], ["Be", 0.3295, 0.7767, 0.7658], ["O", 0.0281, 0.0145, 0.4961], ["Y", 0.9585, 0.2017, 0.4616], ["Be", 0.3742, 0.8726, 0.5847], ["O", 0.8863, 0.7692, 0.0865], ["O", 0.6311, 0.1507, 0.2283], ["O", 0.0317, 0.6419, 0.2563], ["Y", 0.5998, 0.5182, 0.495], ["O", 0.8366, 0.55, 0.1442], ["O", 0.0824, 0.26, 0.6047], ["O", 0.4172, 0.2218, 0.4517], ["O", 0.3851, 0.1667, 0.8168], ["Y", 0.2483, 0.2079, 0.1619]]}, "run_times": ["r²SCAN and HSE06 on the channel's crystal in our DFT code (8 atoms): 8 s on 16 vCPUs (Intel Xeon).", "melt, quench and vibrations of the glass with PET-MAD, 6 runs (117 atoms): 1,626 to 2,444 s each on 4 vCPUs (AMD EPYC).", "r²SCAN relaxation of the glass in our DFT code, 6 runs (117 atoms): 111 to 686 s each on 16 vCPUs (AMD EPYC, Intel Xeon).", "levels of the glass in our DFT code, once with HSE06 and twice with dielectric-dependent PBE0, 6 runs (117 atoms): 167 to 436 s each on 16 vCPUs (AMD EPYC, Intel Xeon).", "melt and quench of the insulator on the channel with PET-MAD, 10 runs (288 atoms): 815 to 1,579 s each on 16 vCPUs (AMD EPYC, Intel Xeon).", "r²SCAN relaxation of the stack in our DFT code, 10 runs (384 atoms): 154 to 683 s each on 16 vCPUs (AMD EPYC, Intel Xeon)."]}